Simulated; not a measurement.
{"formula": "YPd2Ga", "space_group": "R-3m", "property": "electric field gradients and quadrupole couplings", "method": {"name": "r²SCAN", "program": "our DFT code", "known_error": "In our tests on 74 crystals, 83 quadrupole couplings of various elements lay typically 10% from the measured ones, and within 25% four times in five, though small ones can be far off."}, "notes": ["The gradients are for atoms at rest. Vzz is the tensor's principal value of largest size. A coupling is the size of eQVzz/h, for the isotope's tabulated quadrupole moment Q (Stone, IAEA, INDC(NDS)-0833, 2021).", "The gradient at Pd is what is left of large parts that cancel. In our repeats of gradients over 0.3 × 10²¹ V/m² that passed our other checks, our DFT code's and VASP's sizes differed by over a quarter at 3 of 36 sites of Pd and 12 of 55 of Pt."], "caution": "Some of these results are doubtful; see the notes after them.", "structure": {"cell": {"a": 4.394, "c": 13.416}, "sites": [["Y", "3a", 0, 0, 0], ["Pd", "6c", 0, 0, 0.2151], ["Ga", "3b", 0, 0, 0.5]], "relaxed_in": "r²SCAN", "starting_structure": "a calculated one from the Alexandria database"}, "values": {"sites": {"Y": {"Vzz_1e21_V_per_m2": -6.3, "asymmetry": 0.0}, "Pd": {"Vzz_1e21_V_per_m2": 9.2, "asymmetry": 0.0, "isotope": "105Pd", "quadrupole_coupling_size_MHz": 147, "highest_NQR_line_MHz": 44.0}, "Ga": {"Vzz_1e21_V_per_m2": 10.4, "asymmetry": 0.0, "Vzz_axis": "along c", "isotope": "69Ga", "quadrupole_coupling_size_MHz": 42.8, "highest_NQR_line_MHz": 21.4}}}, "ground_state": {"method": "r²SCAN", "program": "our DFT code", "energy_above_hull_meV_per_atom": 57, "magnetic_order": "none"}, "notes_on_the_results": {"notes": ["By Löwdin's projections, Ga's p orbital along the axis of Vzz holds 0.72 electrons, and the two across it 0.86 each on average. These counts move charge from anions to cations, so they compare only between sites with like neighbours, and to about 0.03 electron. In our tests an imbalance of under 0.2 electron followed the gradient poorly.", "At Y and Pd, a coarser mesh of k-points may change the gradient by up to a quarter, or by 0.04 × 10²¹ V/m² where it is small.", "The remaining notes are on the crystal's structure and ground state.", "The crystal lies 57 meV per atom above another structure of this formula, one from the Materials Project in space group Pnma."]}, "run_times": {"this_property": ["Our DFT code, r²SCAN single point with electric field gradients (4 atoms, 16,000 k-points): 11 s on 16 vCPUs (AMD EPYC).", "Our DFT code, r²SCAN single point with electric field gradients (4 atoms, 5,400 k-points): 43 s on 4 vCPUs (Intel Xeon).", "Our DFT code, r²SCAN single point (4 atoms, 2,700 k-points): 33 s on 4 vCPUs (Intel Xeon).", "Together these used 8.0 vCPU-minutes."]}}